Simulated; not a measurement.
{"series": "Ions by the loss of H from CH2Iₙ, in the gas", "what_changes": "the number of I ligands, n", "about": "These values are gathered from the members' own records, and the series may have further members that aren't given here. A pair of members is compared in the methods that have both. The methods disagree on it if two put it in opposite orders, each by more than any stated margin, and it's otherwise too close to tell if one is within that margin. Signs are counted likewise. A percentage is null where the mean size is within the margin. Agreement between methods doesn't show that they're right.", "quantities": [{"quantity": "the threshold at 0 K of dissociative attachment, with the electron on what is lost, in eV", "methods_and_checks": ["A threshold is the least energy that an electron has to bring for the parts at rest, with no barrier or resonance calculated, and a negative one means that the step gives out energy. Single points in PySCF, in a triple-zeta basis with diffuse functions (quadruple zeta for CCSD(T)), on ωB97X-D3(BJ) structures, with a shared spin–orbit shift and, unless the value is vertical, zero-point energy. A member may never have been made. Each ion has the lowest form that any start reached. Other isomers weren't searched for, and may lie lower. Thresholds of attachment aren't checked against measurements."], "members": [{"member": "e⁻ + CH2 → CH + H⁻", "ωB97M-V": 3.53, "PBE0-D3(BJ)": 3.92, "r²SCAN-D4": 4.01, "B2GP-PLYP-D3(BJ)": 3.81, "CCSD(T)": 3.56}, {"member": "e⁻ + CH2I → CHI + H⁻", "note": "The methods disagree on the spin of CHI: the triplet is lower in PBE0-D3(BJ) and r²SCAN-D4, by up to 0.25 eV. The relaxed CHI is taken as the singlet in every method. In the reference determinant of CCSD(T), CHI is a mixture of spins (⟨S²⟩ is 0.48, against 0.00 for a pure singlet), which makes CCSD(T) less sure.", "ωB97M-V": 3.65, "PBE0-D3(BJ)": 3.97, "r²SCAN-D4": 3.95, "B2GP-PLYP-D3(BJ)": 3.94, "CCSD(T)": 3.67}, {"member": "e⁻ + CH2I2 → CHI2 + H⁻", "ωB97M-V": 3.34, "PBE0-D3(BJ)": 3.34, "r²SCAN-D4": 3.18, "B2GP-PLYP-D3(BJ)": 3.51, "CCSD(T)": 3.35}], "agreement": {"margin": 0.05, "all methods": {"on_each_member's_sign": {"agree": 3, "disagree": 0}, "on_each_pair's_order": {"agree": 2, "disagree": 1}}, "PBE0-D3(BJ) against ωB97M-V": {"on_each_member's_sign": {"agree": 3, "disagree": 0}, "on_each_pair's_order": {"agree": 2, "disagree": 0, "too_close_to_tell": 1}, "mean_difference": 0.237, "mean_absolute_difference_as_percent_of_the_mean_size": 6.7, "mean_absolute_difference_in_changes_between_members_as_percent_of_their_mean_size": 125.8}, "r²SCAN-D4 against ωB97M-V": {"on_each_member's_sign": {"agree": 3, "disagree": 0}, "on_each_pair's_order": {"agree": 2, "disagree": 1}, "mean_difference": 0.207, "mean_absolute_difference_as_percent_of_the_mean_size": 8.9, "mean_absolute_difference_in_changes_between_members_as_percent_of_their_mean_size": 206.5}, "B2GP-PLYP-D3(BJ) against ωB97M-V": {"on_each_member's_sign": {"agree": 3, "disagree": 0}, "on_each_pair's_order": {"agree": 3, "disagree": 0}, "mean_difference": 0.247, "mean_absolute_difference_as_percent_of_the_mean_size": 7.0, "mean_absolute_difference_in_changes_between_members_as_percent_of_their_mean_size": 38.7}, "CCSD(T) against ωB97M-V": {"on_each_member's_sign": {"agree": 3, "disagree": 0}, "on_each_pair's_order": {"agree": 3, "disagree": 0}, "mean_difference": 0.02, "mean_absolute_difference_as_percent_of_the_mean_size": 0.6, "mean_absolute_difference_in_changes_between_members_as_percent_of_their_mean_size": 6.5}}}, {"quantity": "the threshold at 0 K of dissociative ionisation, in eV", "methods_and_checks": ["A threshold is the least energy that an electron has to bring for the parts at rest, with no barrier or resonance calculated, and a negative one means that the step gives out energy. Single points in PySCF, in a triple-zeta basis with diffuse functions (quadruple zeta for CCSD(T)), on ωB97X-D3(BJ) structures, with a shared spin–orbit shift and, unless the value is vertical, zero-point energy. A member may never have been made. Each ion has the lowest form that any start reached. Other isomers weren't searched for, and may lie lower. The check that follows covers only the members that are marked as within it. On 16 measured thresholds of dissociative ionisation (of halomethanes, three hydrides and three carbonyls), ωB97M-V is off by a mean of 0.25 eV (2.1%), which passes the limit of 3% that was set beforehand, as do its trends."], "members": [{"member": "e⁻ + CH2 → CH⁺ + H + 2 e⁻", "ωB97M-V": 14.96, "PBE0-D3(BJ)": 15.49, "r²SCAN-D4": 15.64, "B2GP-PLYP-D3(BJ)": 15.1, "CCSD(T)": 14.87}, {"member": "e⁻ + CH2I → CHI⁺ + H + 2 e⁻", "ωB97M-V": 13.05, "PBE0-D3(BJ)": 13.02, "r²SCAN-D4": 13.02, "B2GP-PLYP-D3(BJ)": 12.9, "CCSD(T)": 12.91}, {"member": "e⁻ + CH2I2 → CHI2⁺ + H + 2 e⁻", "note": "It's within the check.", "ωB97M-V": 11.92, "PBE0-D3(BJ)": 11.75, "r²SCAN-D4": 11.66, "B2GP-PLYP-D3(BJ)": 11.7, "CCSD(T)": 11.81}], "agreement": {"margin": 0.05, "all methods": {"on_each_member's_sign": {"agree": 3, "disagree": 0}, "on_each_pair's_order": {"agree": 3, "disagree": 0}}, "PBE0-D3(BJ) against ωB97M-V": {"on_each_member's_sign": {"agree": 3, "disagree": 0}, "on_each_pair's_order": {"agree": 3, "disagree": 0}, "mean_difference": 0.11, "mean_absolute_difference_as_percent_of_the_mean_size": 1.8, "mean_absolute_difference_in_changes_between_members_as_percent_of_their_mean_size": 23.0}, "r²SCAN-D4 against ωB97M-V": {"on_each_member's_sign": {"agree": 3, "disagree": 0}, "on_each_pair's_order": {"agree": 3, "disagree": 0}, "mean_difference": 0.13, "mean_absolute_difference_as_percent_of_the_mean_size": 2.4, "mean_absolute_difference_in_changes_between_members_as_percent_of_their_mean_size": 30.9}, "B2GP-PLYP-D3(BJ) against ωB97M-V": {"on_each_member's_sign": {"agree": 3, "disagree": 0}, "on_each_pair's_order": {"agree": 3, "disagree": 0}, "mean_difference": -0.0767, "mean_absolute_difference_as_percent_of_the_mean_size": 1.3, "mean_absolute_difference_in_changes_between_members_as_percent_of_their_mean_size": 11.8}, "CCSD(T) against ωB97M-V": {"on_each_member's_sign": {"agree": 3, "disagree": 0}, "on_each_pair's_order": {"agree": 3, "disagree": 0}, "mean_difference": -0.113, "mean_absolute_difference_as_percent_of_the_mean_size": 0.9, "mean_absolute_difference_in_changes_between_members_as_percent_of_their_mean_size": 1.6}}}, {"quantity": "the threshold at 0 K of dissociative attachment, with the electron on what remains, in eV", "methods_and_checks": ["A threshold is the least energy that an electron has to bring for the parts at rest, with no barrier or resonance calculated, and a negative one means that the step gives out energy. Single points in PySCF, in a triple-zeta basis with diffuse functions (quadruple zeta for CCSD(T)), on ωB97X-D3(BJ) structures, with a shared spin–orbit shift and, unless the value is vertical, zero-point energy. A member may never have been made. Each ion has the lowest form that any start reached. Other isomers weren't searched for, and may lie lower. Thresholds of attachment aren't checked against measurements."], "members": [{"member": "e⁻ + CH2 → CH⁻ + H", "ωB97M-V": 3.06, "PBE0-D3(BJ)": 3.11, "r²SCAN-D4": 3.16, "B2GP-PLYP-D3(BJ)": 3.13, "CCSD(T)": 3.09}, {"member": "e⁻ + CH2I → CHI⁻ + H", "ωB97M-V": 2.72, "PBE0-D3(BJ)": 2.71, "r²SCAN-D4": 2.69, "B2GP-PLYP-D3(BJ)": 2.73, "CCSD(T)": 2.68}, {"member": "e⁻ + CH2I2 → CHI2⁻ + H", "ωB97M-V": 2.21, "PBE0-D3(BJ)": 2.15, "r²SCAN-D4": 2.06, "B2GP-PLYP-D3(BJ)": 2.18, "CCSD(T)": 2.14}], "agreement": {"margin": 0.05, "all methods": {"on_each_member's_sign": {"agree": 3, "disagree": 0}, "on_each_pair's_order": {"agree": 3, "disagree": 0}}, "PBE0-D3(BJ) against ωB97M-V": {"on_each_member's_sign": {"agree": 3, "disagree": 0}, "on_each_pair's_order": {"agree": 3, "disagree": 0}, "mean_difference": -0.00667, "mean_absolute_difference_as_percent_of_the_mean_size": 1.5, "mean_absolute_difference_in_changes_between_members_as_percent_of_their_mean_size": 12.9}, "r²SCAN-D4 against ωB97M-V": {"on_each_member's_sign": {"agree": 3, "disagree": 0}, "on_each_pair's_order": {"agree": 3, "disagree": 0}, "mean_difference": -0.0267, "mean_absolute_difference_as_percent_of_the_mean_size": 3.5, "mean_absolute_difference_in_changes_between_members_as_percent_of_their_mean_size": 29.4}, "B2GP-PLYP-D3(BJ) against ωB97M-V": {"on_each_member's_sign": {"agree": 3, "disagree": 0}, "on_each_pair's_order": {"agree": 3, "disagree": 0}, "mean_difference": 0.0167, "mean_absolute_difference_as_percent_of_the_mean_size": 1.4, "mean_absolute_difference_in_changes_between_members_as_percent_of_their_mean_size": 11.8}, "CCSD(T) against ωB97M-V": {"on_each_member's_sign": {"agree": 3, "disagree": 0}, "on_each_pair's_order": {"agree": 3, "disagree": 0}, "mean_difference": -0.0267, "mean_absolute_difference_as_percent_of_the_mean_size": 1.8, "mean_absolute_difference_in_changes_between_members_as_percent_of_their_mean_size": 11.8}}}]}